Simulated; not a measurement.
{"formula": "CsAsSe3", "space_group": "P2_1", "property": "spin–orbit splittings at the band edges", "method": {"name": "r²SCAN with spin–orbit coupling", "program": "dft", "known_error": "In our tests on 11 semiconductors with no atom heavier than tellurium, r²SCAN's split-off energies were typically 5% under the measured ones (in Carrier and Wei, arXiv:cond-mat/0403409), while its gaps are usually too narrow, and its spin splittings have had only one test against measurement (Sakano et al., arXiv:1205.3005)."}, "notes": ["The bands, and so the gap, were made self-consistent with spin–orbit coupling, with no atom moved.", "Coordinates of k are in the reciprocal axes of the conventional cell.", "The remaining notes are on the crystal's structure and ground state.", "The gap in r²SCAN+rVV10 is typically 20 to 30% too narrow, by our tests."], "values": {"r²SCAN_gap_without_the_coupling_eV": 1.6, "r²SCAN_gap_with_the_coupling_eV": 1.52, "valence_top_at": "near k = (0.35, 0, 0.35)", "conduction_bottom_at": "near k = (0.31, 0, −0.53)", "valence_spin_splitting_meV": 100, "conduction_spin_splitting_meV": 43}, "structure": {"cell": {"a": 5.015, "b": 7.871, "c": 8.548, "beta": 99.9}, "sites": [["Cs", "2a", 0.0625, 0, 0.1862], ["As", "2a", 0.2824, 0.0488, 0.7573], ["Se", "2a", 0.0885, 0.4015, 0.4182], ["Se", "2a", 0.4157, 0.6139, 0.4408], ["Se", "2a", 0.486, 0.8292, 0.905]], "relaxed_in": "r²SCAN+rVV10", "starting_structure": "a calculated one from the Alexandria database"}, "ground_state": {"method": "r²SCAN+rVV10", "program": "dft", "energy_above_hull_meV_per_atom": 0, "magnetic_order": "none"}, "notes_on_the_results": {"notes": ["Without the coupling, neither edge is a threefold level that lies clear of the other bands, so no split-off energy is given.", "Spins at the valence edge: the band's two branches lie 101 meV apart, with their spins along [1 0 0]. The edge is a valley away from the k-points at which time reversal makes them meet, so it has no linear coefficient. Of such points the band comes nearest to the edge at the zone-boundary point k = (0.5, 0, 0), 91 meV lower, near which its branches part by 2αk, with α of 0.46 eV Å roughly along [2 0 −1] and 0.07 across it.", "Spins at the conduction edge: the band's two branches lie 43 meV apart, with their spins along [2 0 −1]. The edge is a valley away from the k-points at which time reversal makes them meet, so it has no linear coefficient. Of such points the band comes nearest to the edge at the zone-boundary point k = (0.5, 0, 0), 207 meV higher, near which its branches part by 2αk, with α of 0.74 eV Å roughly along [1 0 0], 0.16 along [0 1 0], and next to nothing at right angles to both."]}, "run_times": {"this_property": ["r²SCAN single point, 2 runs (10 atoms): 8 s (36 k-points) and 22 s (128 k-points) on 4 vCPUs (AMD EPYC 9R45).", "r²SCAN single point with band energies, 3 runs (10 atoms, 36 k-points): from 35 s (bands at 36 k-points) to 45 s (bands at 76 k-points) on 4 vCPUs (Intel Xeon), summing to 1.9 min.", "r²SCAN+SOC single point with band energies (10 atoms, 36 k-points, with a search for the band edges over many further k-points): 51 s on 16 vCPUs (AMD EPYC).", "Together these used 23 vCPU-minutes."]}}